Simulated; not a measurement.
{"title": "an adsorbed ReF₄ taking F from the terrace, and leaving as ReF₅, on Re(0001) with 1 F on the cell's terrace", "sort": "a metal adatom's uptake of a ligand, and its desorption", "process": "chemical etching, by neutral molecules or atoms in a vacuum, with no ions, light or solvent", "equation": "*ReF₄ + *F → ReF₅(g)", "notation": "A star marks an atom or group that is bound to the metal, and (g) one molecule in the gas. The adatom is written with every ligand that touches it, whether or not that also touches the terrace.", "surface": "Re(0001), with one Re adatom as *ReF₄, and 1 further F on the terrace in each cell (1.0 per nm²). A learned potential relaxed 240 arrangements, and DFT 3 of the lowest that have just those ligands on the adatom, a further F near it and a whole terrace. The lowest that kept those ligands and the terrace in DFT began the search for paths. But the energies count from a form that r²SCAN+rVV10 puts about 0.12 eV lower. It came from a later check, which compared the minima that DFT had already met with any new ones that a learned potential proposed and DFT relaxed, with the further F at any distance. Another may be lower still.", "series": [{"series": "A metal's adatom takes a ligand from the terrace and desorbs (the element that it takes: F; the atoms of that element that it already has: 4; its other ligands, which are O atoms: 0; the atoms of that element on the cell's terrace: 1)", "what_changes": "the metal and its face", "here": "Re on Re(0001)"}, {"series": "A metal's adatom takes a ligand from the terrace and desorbs (the metal and its face: Re on Re(0001); the atoms of that element that it already has: 4; its other ligands, which are O atoms: 0; the atoms of that element on the cell's terrace: 1)", "what_changes": "the element that it takes", "here": "F"}, {"series": "A metal's adatom takes a ligand from the terrace and desorbs (the metal and its face: Re on Re(0001); the element that it takes: F; its other ligands, which are O atoms: 0; the atoms of that element on the cell's terrace: 1)", "what_changes": "the atoms of that element that it already has", "here": 4}, {"series": "A metal's adatom takes a ligand from the terrace and desorbs (the metal and its face: Re on Re(0001); the element that it takes: F; the atoms of that element that it already has: 4; its other ligands, which are O atoms: 0)", "what_changes": "the atoms of that element on the cell's terrace", "here": 1}], "method": {"slab": "The slab was cut from the bulk crystal, with 4 atomic layers. The lowest 2 are held at the bulk's places. For this record DFT relaxed all but the 32 held atoms of the slab's 70 (Re₆₅F₅), in a periodic cell of 11.01 by 11.01 Å at 120° (1.05 nm²) that is 22.5 Å high.", "dft": "Plane-wave PAW DFT, with a cutoff of 570 eV (around which the plane waves fade out), a 3×3 mesh of k-points centred on Γ, Gaussian smearing of 0.2 eV and a dipole correction. Each gas is one molecule in a box, at the same cutoff. Structures were converged on r²SCAN+rVV10's own forces, to 0.03 eV/Å unless a doubt says otherwise, by our optimiser, in which a learned potential only chooses the next point. Each energy is then a single point with a search for lower electronic states, magnetic ones included. The values in rev-vdW-DF2 and RPBE are such single points on r²SCAN+rVV10's structures, and not those methods' own minima or saddles. RPBE has no dispersion term, so can put a state that dispersion binds, as it does a large adsorbed molecule, far too high.", "search": "Paths were searched with the potential PET-MAD (PET-MAD-S 1.6, learned from r²SCAN without spin), with D3(BJ) added. From 2 choices of reacting atoms it relaxed 96 poses with the bonds half made, tried to climb from 8 of them to saddles, and drove the bonds from 10 other starts, and found 12 paths, repeats included. The choices were of these sorts: with F pulled along the terrace; with F pulled off the terrace. 4 of the lowest paths were then tried in DFT. The record gives the lowest, preferring those without side reactions. Each saddle has a negative curvature in DFT, and was followed down on both sides. A lower path, or another reaction altogether, may exist. Beside those counts, a second search from 30 new starts, with another learned potential, offered DFT one further path. A further search with the first potential set a terrace's F down all around the group, and pulled it in from 8 places where it came to rest. That gave no path, or none that looked clearly better, for DFT to follow. The path leaves out a move of over 1 Å on the terrace. So a learned potential tried 266 hops, turns and uptakes, in search of a whole route, with any minima that the terrace's symmetry or an exchange of like atoms relates taken as one. DFT sized 2 routes, by a few steps of relaxation at new minima, and across the proposed modes of new saddles.", "zero_point_terms": "They are harmonic, from the vibrations of 10 atoms at and around the reacting bonds, with all the others held.", "warnings": "The optimiser's points go through the program's interface for dynamics, which can warn of a trajectory's energy whenever the search jumps to an unrelated structure. A real change of electronic state at a given structure shows against its single point, and is then listed as a doubt."}, "known_errors": ["This sort of step hasn't been checked against measurements. In a related check of 14 measured bonds of H, O, Cl and I atoms to metals, r²SCAN+rVV10 overbound by a mean 12% (28% in the four with a halogen), where RPBE erred by 5%.", "In 25 such steps whose site and path were searched again, from other seeds and harder, the barrier moved by a mean 0.09 eV (16%). It fell by 0.1 to 0.2 eV in four, and rose by 0.1 to 0.5 eV in six. ", "Energies are electronic ones, extrapolated to no smearing, with no zero-point, thermal or entropy terms and no spin–orbit coupling. They hold for this slab and coverage, and the slab's size wasn't varied for this case.", "The adatom stands for one that a step edge, an ion or earlier etching has supplied, and the cost of making it isn't included. Real metals often etch through a thicker reacted layer, or as dimers and trimers, which weren't calculated."], "doubts": ["The leaving molecule has an open shell, for which semilocal DFT without spin–orbit coupling is less sure. That bears only on the energies to the gas."], "reacting_bonds": {"mechanism_searched": "The adatom binds one more F, which may also stay bound to the terrace. The path ends at the adsorbed ReF₅, if that has a minimum, and the desorption is then given only as an energy.", "bonds_to_form": ["Re65–F70"], "bonds_free_to_break_or_stay": ["Re50–F70", "Re51–F70", "Re62–F70"]}, "outcome": "One saddle was found on the path. The step's largest rise is from the surface before the step to the products apart. The barrier counts from before a move of 3.1 Å to the path's start, whose own saddle wasn't located. At the path's end the new ligand is on 1 terrace atom.", "values": [{"quantity": "barrier", "definition": "The energy of the saddle less that of the surface before the step. The path itself starts 0.41 eV above the latter, and no saddle between those two was converged.", "eV": {"r²SCAN+rVV10": 0.87, "rev-vdW-DF2": 0.79, "RPBE": 0.88}, "agreement": "The slab's 2 methods with dispersion span 0.08 eV, or 9% of r²SCAN+rVV10's value.", "zero_point_term_to_add_eV": {"r²SCAN+rVV10": -0.01}}, {"quantity": "reverse barrier", "definition": "The energy of the saddle less that of the path's end.", "eV": {"r²SCAN+rVV10": 0.16, "rev-vdW-DF2": 0.14, "RPBE": 0.09}, "agreement": "The slab's 2 methods with dispersion span 0.02 eV, or 12% of r²SCAN+rVV10's value.", "zero_point_term_to_add_eV": {"r²SCAN+rVV10": -0.01}}, {"quantity": "largest rise", "definition": "Each method's own largest rise from one state to a later one, between the reactants and the products, among the states that it calculated. In r²SCAN+rVV10 it's from the surface before the step to the products apart.", "eV": {"r²SCAN+rVV10": 4.36, "rev-vdW-DF2": 3.82, "RPBE": 2.36}, "agreement": "The slab's 2 methods with dispersion span 0.54 eV, or 12% of r²SCAN+rVV10's value.", "zero_point_term_to_add_eV": {"r²SCAN+rVV10": -0.01}}, {"quantity": "reaction energy", "definition": "The energy of the products apart less that of the surface before the step. It's negative where the step releases energy. The surface after was relaxed from this path's end, and may not be in its lowest form.", "eV": {"r²SCAN+rVV10": 4.36, "rev-vdW-DF2": 3.82, "RPBE": 2.36}, "agreement": "The slab's 2 methods with dispersion agree on the sign, and span 0.54 eV, or 12% of r²SCAN+rVV10's value. RPBE, without dispersion, has the same sign as r²SCAN+rVV10.", "zero_point_term_to_add_eV": {"r²SCAN+rVV10": -0.01}}, {"quantity": "reaction energy before anything leaves", "definition": "The energy of the path's end less that of the surface before the step. The path's end may not be the adsorbed product's lowest form.", "eV": {"r²SCAN+rVV10": 0.71, "rev-vdW-DF2": 0.65, "RPBE": 0.78}, "agreement": "The slab's 2 methods with dispersion agree on the sign, and span 0.06 eV, or 8% of r²SCAN+rVV10's value. RPBE, without dispersion, has the same sign as r²SCAN+rVV10.", "zero_point_term_to_add_eV": {"r²SCAN+rVV10": 0.0}}, {"quantity": "desorption energy of what leaves", "definition": "The energy of the products apart less that of the path's end. It includes the surface's relaxation afterwards, and no barrier to it was searched for. The path's end may not be the adsorbed product's lowest form.", "eV": {"r²SCAN+rVV10": 3.64, "rev-vdW-DF2": 3.16, "RPBE": 1.58}, "agreement": "The slab's 2 methods with dispersion agree on the sign, and span 0.48 eV, or 13% of r²SCAN+rVV10's value. RPBE, without dispersion, has the same sign as r²SCAN+rVV10.", "zero_point_term_to_add_eV": {"r²SCAN+rVV10": -0.01}}, {"quantity": "reaction energy to the lowest adsorbed product found", "definition": "The energy of the lowest adsorbed product of a separate search, to which no path was calculated, less that of the surface before the step. In it the adatom is on 3 terrace atoms, and has F at 1.89 Å (clear of the terrace), F at 1.98 Å (on 1 terrace atom), F at 1.98 Å (on 1 terrace atom), F at 1.99 Å (on 1 terrace atom) and F at 2.00 Å (on 1 terrace atom).", "eV": {"r²SCAN+rVV10": 0.34, "rev-vdW-DF2": 0.33, "RPBE": 0.44}, "agreement": "The slab's 2 methods with dispersion agree on the sign, and span 0.01 eV, or 3% of r²SCAN+rVV10's value. RPBE, without dispersion, has the same sign as r²SCAN+rVV10."}, {"quantity": "desorption energy from the lowest adsorbed product found", "definition": "The energy of the products apart less that of this adsorbed product. No barrier to it was searched for.", "eV": {"r²SCAN+rVV10": 4.01, "rev-vdW-DF2": 3.48, "RPBE": 1.92}, "agreement": "The slab's 2 methods with dispersion agree on the sign, and span 0.53 eV, or 13% of r²SCAN+rVV10's value. RPBE, without dispersion, has the same sign as r²SCAN+rVV10."}], "rate_constants": {"about": "log₁₀ of rates in s⁻¹ over one saddle at one site, by harmonic transition-state theory. Each takes its method's energies, and r²SCAN+rVV10's quantum vibrations of the atoms that the zero-point terms cover, with those under 50 cm⁻¹ raised to that. The spread is that of the methods with dispersion. It isn't the whole error, since tunnelling, other paths, anharmonic motion and the other atoms' entropy are left out. None is given where a barrier is too low for the theory, or from a molecule that the method binds by under 3kT. They haven't been checked against measurements, and aren't rates of growth or etching.", "tables": [{"of": "From the surface before the step over the saddle. The products lie above this saddle, so the whole step can be far slower.", "rates": [{"celsius": 25, "log10_per_second": {"r²SCAN+rVV10": -2.1, "rev-vdW-DF2": -0.8, "RPBE": -2.2}, "spread_in_decades": 1.3}, {"celsius": 250, "log10_per_second": {"r²SCAN+rVV10": 4.2, "rev-vdW-DF2": 5.0, "RPBE": 4.2}, "spread_in_decades": 0.8}, {"celsius": 600, "log10_per_second": {"r²SCAN+rVV10": 7.5, "rev-vdW-DF2": 8.0, "RPBE": 7.5}, "spread_in_decades": 0.5}]}, {"of": "Backwards from the path's end over the saddle.", "rates": [{"celsius": 25, "log10_per_second": {"r²SCAN+rVV10": 10.2, "rev-vdW-DF2": 10.5, "RPBE": 11.3}, "spread_in_decades": 0.3}, {"celsius": 250, "log10_per_second": {"r²SCAN+rVV10": 11.3, "rev-vdW-DF2": 11.5, "RPBE": 12.0}, "spread_in_decades": 0.2}, {"celsius": 600, "log10_per_second": {"r²SCAN+rVV10": 12.0, "rev-vdW-DF2": 12.1, "RPBE": 12.4}, "spread_in_decades": 0.1}]}]}, "states": {"about": "All of these are r²SCAN+rVV10's, unless a key names another method. An atom's number is its place in the cell, and a bonded neighbour is any atom within about 1.3 times the sum of the covalent radii, which at a saddle can be a mere contact. Energies count from the surface before the step, with any arriving gas far away. An imaginary wavenumber is from DFT's curvature along a direction that the optimiser's model gave, so its size is a lower limit. Atoms' moments are Hirshfeld's. Where a molecule has no bound empty level, its LUMO is a state of its box. A d band's centre is taken from 10 eV below the Fermi level to 5 eV above. The dipole is the whole cell's, and is positive where its positive end is on top.", "in_order": [{"state": "the surface before the step", "is": "a minimum", "energy_eV": 0.0, "lengths_Å": {"Re65–F70": 5.15, "Re50–F70": 4.47, "Re51–F70": 3.54, "Re62–F70": 2.22}, "bonded_neighbours_Å": {"Re50": "9 Re at 2.60 to 2.75", "Re51": "9 Re at 2.61 to 2.77", "Re62": "F70 2.22, 9 Re at 2.63 to 2.86", "Re65": "F68 1.87, F66 1.87, F67 1.99, F69 1.99, Re55 2.39, Re60 2.99, Re59 3.00", "F70": "Re63 2.21, Re58 2.22, Re62 2.22"}, "bader_charges_e": {"Re50": -0.03, "Re51": -0.04, "Re62": 0.1, "Re65": 1.71, "F70": -0.69}, "moments_muB": {"cell": 1.02, "Re50": 0.0, "Re51": 0.01, "Re62": 0.01, "Re65": 0.84, "F70": 0.0}, "work_function_eV": 5.6, "d_band_centres_from_the_fermi_level_eV": {"Re50": -0.71, "Re51": -0.71, "Re62": -0.73, "Re65": -0.95}, "dipole_e_Å": -0.17}, {"state": "the path's start", "is": "a minimum", "energy_eV": 0.41, "lengths_Å": {"Re65–F70": 3.61, "Re50–F70": 3.6, "Re51–F70": 1.89, "Re62–F70": 3.45}, "other_bonds_since_the_reactants": "Re56–F66 formed, and Re58–F70 and Re63–F70 parted"}, {"state": "the saddle", "is": "a saddle", "energy_eV": 0.87, "lengths_Å": {"Re65–F70": 2.53, "Re50–F70": 3.21, "Re51–F70": 2.0, "Re62–F70": 3.72}, "angles_deg": {"Re50–F70–Re65": 98, "Re51–F70–Re65": 110, "Re62–F70–Re65": 142}, "imaginary_wavenumber_per_cm": 137, "bonded_neighbours_Å": {"Re50": "9 Re at 2.60 to 2.77", "Re51": "F70 2.00, 9 Re at 2.70 to 2.86", "Re62": "9 Re at 2.61 to 2.77", "Re65": "F68 1.87, F67 1.95, F66 1.97, F69 2.05, Re55 2.44, Re60 2.81, Re56 2.88", "F70": "Re51 2.00"}, "bader_charges_e": {"Re50": -0.03, "Re51": 0.3, "Re62": -0.05, "Re65": 1.74, "F70": -0.67}, "moments_muB": {"cell": 0.98, "Re50": 0.01, "Re51": 0.01, "Re62": 0.0, "Re65": 0.83, "F70": 0.0}, "work_function_eV": 5.72, "dipole_e_Å": -0.24, "other_bonds_since_the_reactants": "Re56–Re65 and Re56–F66 formed, and Re58–F70 and Re63–F70 parted"}, {"state": "the path's end", "is": "a minimum", "energy_eV": 0.71, "lengths_Å": {"Re65–F70": 2.12, "Re50–F70": 3.27, "Re51–F70": 2.2, "Re62–F70": 3.96}, "bonded_neighbours_Å": {"Re50": "9 Re at 2.60 to 2.77", "Re51": "F70 2.20, 9 Re at 2.69 to 2.84", "Re62": "9 Re at 2.61 to 2.77", "Re65": "F68 1.89, F67 1.97, F66 1.97, F69 2.11, F70 2.12, Re55 2.47, Re60 2.75, Re56 2.75", "F70": "Re65 2.12, Re51 2.20"}, "bader_charges_e": {"Re50": -0.04, "Re51": 0.18, "Re62": -0.05, "Re65": 1.81, "F70": -0.69}, "moments_muB": {"cell": 0.92, "Re50": 0.01, "Re51": 0.01, "Re62": 0.0, "Re65": 0.79, "F70": 0.02}, "work_function_eV": 5.93, "dipole_e_Å": -0.36, "other_bonds_since_the_reactants": "Re56–Re65 and Re56–F66 formed, and Re58–F70 and Re63–F70 parted"}, {"state": "the surface after the step", "is": "a minimum", "bonded_neighbours_Å": {"Re50": "9 Re at 2.63 to 2.75", "Re51": "9 Re at 2.62 to 2.75", "Re62": "9 Re at 2.63 to 2.75"}, "bader_charges_e": {"Re50": -0.08, "Re51": -0.08, "Re62": -0.08}, "work_function_eV": 5.12, "dipole_e_Å": 0.11}, {"state": "the leaving gas", "is": "a molecule of ReF₅", "lengths_Å": {"Re65–F70": 1.9}, "bonded_neighbours_Å": {"Re65": "F68 1.81, F66 1.81, F69 1.81, F70 1.90, F67 1.90", "F70": "Re65 1.90"}, "bader_charges_e": {"Re65": 2.84, "F70": -0.62}, "moments_muB": {"molecule": 2.0, "Re65": 1.47, "F67": 0.18, "F70": 0.18}, "homo_lumo_gap_eV": {"r²SCAN+rVV10": 1.9}}]}, "structures": {"about": "Positions in Å of the reacting groups and the atoms that hold them, with the vacuum along +z. The minima and saddles are r²SCAN+rVV10's. The slab is periodic in its plane, so two bonded atoms may be printed a cell apart.", "the path's start": "Re50 -0.01 3.18 12.57; Re51 -1.40 5.53 12.89; Re55 1.33 5.49 12.63; Re56 0.01 7.94 12.67; Re59 4.14 5.55 12.70; Re60 2.80 8.04 12.61; Re62 -2.76 3.17 12.59; Re65 1.94 6.41 14.76; F66 0.37 7.58 14.97; F67 2.89 8.15 14.75; F68 1.28 5.13 15.93; F69 3.73 5.59 14.96; F70 -1.57 5.56 14.77", "the saddle": "Re50 0.01 3.16 12.57; Re51 -1.40 5.51 12.79; Re55 1.36 5.52 12.56; Re56 0.01 8.00 12.73; Re59 4.11 5.54 12.72; Re60 2.78 8.04 12.63; Re62 -2.76 3.18 12.60; Re65 1.55 6.62 14.73; F66 0.07 7.91 14.94; F67 2.82 8.10 14.82; F68 1.23 5.77 16.36; F69 3.36 5.65 14.83; F70 -0.70 5.49 14.66", "the path's end": "Re50 0.02 3.16 12.57; Re51 -1.36 5.52 12.74; Re55 1.37 5.54 12.50; Re56 -0.01 8.02 12.70; Re59 4.11 5.52 12.74; Re60 2.77 8.02 12.70; Re62 -2.75 3.19 12.61; Re65 1.38 6.70 14.68; F66 -0.04 8.06 14.89; F67 2.79 8.06 14.89; F68 1.37 6.21 16.50; F69 3.17 5.58 14.73; F70 -0.41 5.58 14.73"}, "run_times": ["search for an adatom's site with the learned potential PET-MAD and D3(BJ), 2 runs (70 atoms): 682 to 874 s each on 16 vCPUs (AMD EPYC).", "r²SCAN+rVV10 relaxation, with the learned potential PET-MAD choosing the steps, 12 runs (64 to 70 atoms): 240 to 1,973 s each on 16 vCPUs (AMD EPYC, AMD EPYC 9755, Intel Xeon, Intel Xeon 6975P-C).", "r²SCAN+rVV10 single point, with a search for lower electronic states, 15 runs (64 to 70 atoms): 441 to 3,296 s each on 16 vCPUs (AMD EPYC, AMD EPYC 9755, AMD EPYC 9R45, Intel Xeon, Intel Xeon 6975P-C).", "r²SCAN+rVV10 relaxations of a molecule in the DFT code, from several shapes and spins (6 atoms): 1,442 s on 8 vCPUs (Intel Xeon).", "search for the step's paths with the learned potential PET-MAD and D3(BJ) (70 atoms): 1,419 s on 16 vCPUs (AMD EPYC).", "starts for a second search with the learned potential PET-MAD and D3(BJ) (70 atoms): 361 s on 8 vCPUs (AMD EPYC).", "searches for saddles and their ends with a learned potential, and not DFT, 6 runs (70 atoms): 28 to 199 s each on one shared H100.", "single points on a second search's paths with the learned potential PET-MAD and D3(BJ) (70 atoms): 49 s on 4 vCPUs (AMD EPYC).", "r²SCAN+rVV10 search for saddles and their ends in the DFT code, with the learned potential PET-MAD choosing the steps (70 atoms): 10,902 s on 16 vCPUs (Intel Xeon).", "r²SCAN+rVV10 relaxation of a molecule in the DFT code, with the learned potential PET-MAD choosing the steps, 2 runs (6 atoms): 65 s each on 8 vCPUs (AMD EPYC).", "r²SCAN+rVV10 single point of a molecule in the DFT code, with a search for lower electronic states, 2 runs (6 atoms): 30 to 124 s each on 8 vCPUs (AMD EPYC, Intel Xeon).", "rev-vdW-DF2 single point of a molecule in the DFT code, with a search for lower electronic states (6 atoms): 68 s on 8 vCPUs (Intel Xeon).", "RPBE single point of a molecule in the DFT code, with a search for lower electronic states (6 atoms): 45 s on 8 vCPUs (Intel Xeon).", "rev-vdW-DF2 single point, with a search for lower electronic states, 2 runs (70 atoms): 395 to 440 s each on 16 vCPUs (AMD EPYC 9755, Intel Xeon 6975P-C).", "RPBE single point, with a search for lower electronic states, 2 runs (70 atoms): 454 to 584 s each on 16 vCPUs (AMD EPYC 9755, Intel Xeon Platinum 8488C).", "rev-vdW-DF2 single points on 3 structures in the DFT code, with a search for lower electronic states (70 atoms): 1,622 s on 16 vCPUs (Intel Xeon).", "RPBE single points on 3 structures in the DFT code, with a search for lower electronic states (70 atoms): 1,771 s on 16 vCPUs (Intel Xeon).", "r²SCAN+rVV10 force constants by finite differences in the DFT code, 4 runs (64 to 70 atoms): 666 to 7,858 s each on 16 vCPUs (AMD EPYC 9755, Intel Xeon).", "r²SCAN+rVV10 force constants by finite differences in the DFT code (6 atoms): 569 s on 8 vCPUs (Intel Xeon).", "search for paths from an adatom's other sides with the learned potential PET-MAD and D3(BJ) (70 atoms): 1,225 s on 16 vCPUs (AMD EPYC).", "relaxations with a learned potential, and not DFT (70 atoms): 1 s on one shared H100.", "r²SCAN+rVV10 rough relaxation of a proposed saddle across its mode in the DFT code, with the learned potential PET-MAD choosing the steps, 4 runs (70 atoms): 809 to 1,738 s each on 16 vCPUs (AMD EPYC 9755).", "r²SCAN+rVV10 rough relaxation of a proposed minimum in the DFT code, with the learned potential PET-MAD choosing the steps, 3 runs (70 atoms): 824 to 1,537 s each on 16 vCPUs (AMD EPYC 9755).", "a run of the DFT code that needed more memory (70 atoms): 1,486 s on 16 vCPUs (AMD EPYC 9755).", "r²SCAN+rVV10 relaxation, with the learned potential PET-MAD choosing the steps (70 atoms): 1,094 s on 32 vCPUs (AMD EPYC 9755)."]}